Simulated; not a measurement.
{"formula": "ScAg2", "space_group": "I4/mmm", "property": "pair of antisites", "of": {"defect": "Ag and Sc on each other's sites", "charge": 0}, "method": {"name": "r²SCAN supercell, relaxed in a fixed cell", "program": "dft", "known_error": "It wasn't checked against measurement; in our tests larger cells changed it by up to 0.52 eV, and may change it by more where the two atoms aren't neighbours or leave their sites."}, "notes": ["Two nearby atoms of unlike elements, from among Ag and Sc, were exchanged in a supercell of 48 atoms that repeats every 10.0 Å, and all atoms were relaxed in the fixed cell."], "values": {"energy_to_exchange_two_nearby_atoms_eV": 2.13}, "structure": {"cell": {"a": 3.535, "c": 8.911}, "sites": [["Sc", "2a", 0, 0, 0], ["Ag", "4e", 0, 0, 0.3331]], "relaxed_in": "r²SCAN", "starting_structure": "a calculated one from the Materials Project"}, "ground_state": {"method": "r²SCAN", "program": "dft", "energy_above_hull_meV_per_atom": 0, "magnetic_order": "none"}, "notes_on_the_results": {"notes": ["The cheapest pair is Ag–Sc (2.97 Å), whose exchange takes 2.13 eV.", "The mean distance to the atoms that were nearest to each site goes from 2.92 to 3.01 Å with Sc on Ag's site (6 Ag and 4 Sc, which end at 2.69 to 3.36 Å) and from 2.92 to 2.92 Å with Ag on Sc's site (1 Sc and 9 Ag, which end at 2.69 to 3.09 Å). Those atoms are each site's nearest before the swap, and needn't be so afterwards.", "A learned potential (PET-OMat) gave DFT its first guesses, and found no other low minimum by pushing the atoms around this pair, leaving aside any in which it goes back. Also relaxed: Ag–Sc (2.91 Å), 0.10 eV higher."]}, "run_times": {"this_property": ["The learned potential PET-OMat, relaxations of a supercell with an antisite pair (48 atoms, 2 defect positions): 33 s on 16 vCPUs (AMD EPYC).", "r²SCAN relaxation in a fixed cell, 3 runs (48 atoms, 16 k-points): from 26 s to 40 s (both of those: 4 steps) on 16 vCPUs (AMD EPYC), summing to 93 s.", "r²SCAN single point, 6 runs (48 atoms): from 37 s (16 k-points, spin-polarised) to 2.5 min (200 k-points) on 16 vCPUs (AMD EPYC), summing to 7.1 min.", "r²SCAN single point, 2 runs (3 atoms): 2 s (256 k-points) and 7 s (3,200 k-points) on 4 vCPUs (Intel Xeon 6975P-C).", "Together these used 2.5 vCPU-hours.", "Its runs, timed or not, include those on the perfect crystal."]}}